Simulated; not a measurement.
{"formula": "LaCu3Ru4O12", "space_group": "Im-3", "property": "magnetic moments under pressure", "method": {"name": "r²SCAN, from cells of slightly less and more volume with the shape and atoms relaxed, at 0 K", "program": "dft", "known_error": "In our tests of r²SCAN on three strongly magnetic metals, the net moment's fall with pressure was within 12% of the measured one in two of them, but three times too small in YFe₂, and in 29 crystals whose d ln m/d ln V was 1 or more, another meta-GGA found no magnetic order in half, and typically differed by a factor of two in the rest."}, "notes": ["The remaining notes are on the crystal's structure and ground state.", "r²SCAN binds monovalent Cu in oxides too weakly against divalent Cu and the metal, by about 0.1 eV for each Cu atom in our test against measurement. So it makes Cu₂O unstable against CuO and Cu, though the real one is stable.", "Without a U, r²SCAN can turn an insulating oxide or halide with moments into a metal.", "r²SCAN can give a metal moments that are too large, or that the real one lacks, and can choose the wrong order."], "caution": "The crystal's structure or ground state is in some doubt; see the notes after the results.", "structure": {"cell": {"a": 7.471}, "sites": [["La", "2a", 0, 0, 0], ["Cu", "6b", 0, 0.5, 0.5], ["Ru", "8c", 0.25, 0.25, 0.25], ["O", "24g", 0, 0.1727, 0.3084]], "relaxed_in": "r²SCAN", "starting_structure": "a calculated one from the Materials Project"}, "values": {"log_moment_slope_with_log_volume": 1.09, "hydrostatic_bulk_modulus_GPa": 234}, "ground_state": {"method": "r²SCAN", "program": "dft", "energy_above_hull_meV_per_atom": 9, "magnetic_order": "ferrimagnetic"}, "notes_on_the_results": {"notes": ["With 2% less and more volume (steps of 0.02 in ln V), and the shape and atoms relaxed, in the same magnetic order, the pressure changes by +4.90 and −4.47 GPa, which is a bulk modulus of 234 GPa.", "The integral of the spin density's size, which is 0.35 μB per atom, changes by −2.25% when squeezed and by +2.12% when stretched, so d ln m/d ln V is 1.09. The net moment doesn't change.", "The remaining notes are on the crystal's structure and ground state.", "The ground state leaves out spin–orbit coupling, which is strong on Ru, and can change or remove the moments, and with them the order and any gap."]}, "run_times": {"this_property": ["r²SCAN relaxation in a fixed cell, 3 runs (20 atoms, 8×8×8 k-mesh, spin-polarised): from 22 s (3 steps) to 35 s (4 steps) on 16 vCPUs (AMD EPYC), summing to 83 s."]}}